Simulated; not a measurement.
{"title": "A matched pair for the selective deposition of HfO₂: HfCp(NMe₂)₃, with BuPO₃H₂ as the inhibitor, on Cu(111) and on HfO₂", "precursor": "HfCp(NMe₂)₃ [(cyclopentadienyl)tris(dimethylamido)hafnium]", "inhibitor": "BuPO₃H₂ [butylphosphonic acid]", "co-reactant": "H₂O [water]", "series": ["Selective deposition: each precursor, after BuPO₃H₂ [butylphosphonic acid], on two surfaces. The first is bare Cu(111), and the second is amorphous HfO₂ with 6.7 OH per nm²", "Selective deposition: HfCp(NMe₂)₃ [(cyclopentadienyl)tris(dimethylamido)hafnium], after each inhibitor, on two surfaces. The first is bare Cu(111), and the second is amorphous HfO₂ with 6.7 OH per nm²"], "method": "Plane-wave PAW DFT, on periodic slabs. Learned potentials quenched any glass and proposed the poses and paths, and r²SCAN+rVV10 refined the lowest, so it gives the structures, bond lengths and charges. The other functionals' energies are single points on those structures, with hybrids only where the slab has a gap. A lower pose or path may exist, and only a few sorts of first reaction were searched. On a layer those were up to three sorts at what is left of the surface, and one attack on the inhibitor.", "known_errors": "Such calculations failed our test of whether they predict a measured selectivity. A kinetic rule, which we fixed beforehand, turned their energies into a call of growth on one surface, on the other, or with no selectivity. It was right for 22 of 50 published cases (44%), where always saying “no selectivity” is right for 25. Of the 25 selective cases it got 6 and had 3 backwards, and it called 9 of the other 25 selective. Where all the functionals agreed it was right for 19 of 38. On 24 further cases it got 11, as does that same guess. This tests the slabs, the energies and that rule together, and says nothing of any one energy's accuracy. The simpler comparisons of rates that are given here weren't tested themselves, and neither they nor the methods' agreement should be read as a forecast of whether or where a film grows. Each surface is one small, ideal patch, which is taken to stay as it is. A rate is that of the most reactive site that was found, however scarce, so a face with few such sites can seem as reactive as one with many. Steps, grain boundaries, dirt, later reactions, the precursor's decomposition in the gas and the growth of nuclei are left out, so a ratio of first steps' rates isn't a film's selectivity. This method's transition states missed our check against measurements: r²SCAN+rVV10 put 18 of 19, mostly of small molecules on silicon and metals, lower against the gas than experiments do, and was off by 0.38 eV on average (76% of their mean size, or 3.7 decades in a rate at 250 °C), and rev-vdW-DF2 by 0.30 eV (59%). A second check judged r²SCAN+rVV10's mean errors by pass marks that we fixed beforehand. Its measurements are mostly of small molecules, and its desorptions mostly of weakly bound ones, near 200 K. The 55 free-energy barriers to desorption from metals were 22% off, mostly too high, which passes, but is no better than guessing one value for all (rev-vdW-DF2 was 30% off, mostly too low, and misses). Without Au and Ag r²SCAN+rVV10's error is 32%, which would miss. The 31 on bare oxides and graphite were 18% off, which passes (rev-vdW-DF2 was 29% off, and misses). The 20 prefactors of desorption were 1.5 decades off, mostly too high, which only just passes, but is no better than guessing one value for all. The 16 free-energy barriers to a first reaction on metals were 26% off, mostly too low, which misses (rev-vdW-DF2 was 26% off, mostly too low, and misses). The 14 free-energy barriers to a layer's decomposition on metals were 51% off, mostly too high, which misses, and is no better than guessing one value for all (rev-vdW-DF2 was 50% off, and misses). The worst was four times too high, in a perfect layer that left its fragments no free site, and 3 more layers gave no value. The 10 chances that a precursor reacts at a collision were 4.2 decades off, too high in 8, which misses, and is no better than guessing one value for all (rev-vdW-DF2 was 4.0 decades off, too high in 8, and misses). About half of those references are our estimates from the dose that saturates a face, whereas the calculation is for its best site. The 12 chances that H₂ or CH₄ reacts at a collision with a metal were 1.6 decades off, too high in 12, which passes (rev-vdW-DF2 was 1.0 decades off, too high in 10, and passes). The 43 full layers' densities were 27% off, which misses. On metals the outcome was right for 42 of 43 molecules that react on heating, and 18 of 27 that leave whole, which misses. Another 5 of its slowest cases hadn't ended. No rate was checked for a precursor of Mo, Ru or Hf, on a native oxide, or for any precursor on a layer.", "definitions": "Energies are electronic ones, in eV, with no zero-point term. A binding energy, a top and a reaction energy count from the surface and the molecule apart, and are negative where they lie lower. A reaction's top is its highest saddle, or what stands in for one, and its products may lie higher still. Its barrier is that top above the whole molecule's bound state, as it's given. No barrier was searched between that state and the gas or a path's start, so the desorption barrier is taken as the binding's size. A reaction's values are those of the site where its path was followed, and its product may lie lower at another. A table of the fastest reaction's rates takes each method's own fastest at each temperature. But on a layer each reaction's way in from the gas was followed too, and gives the top where it's the harder step. A layer's loss counts from the intact layer, with any co-reactant apart. It's that of one of the better-held molecules, so a weaker one may go sooner, and the last ones later. A method that has no value for it is given r²SCAN+rVV10's in the fates. Those and the uptakes are a freshly dosed layer's, before any co-reactant. A star marks what is bound to the surface, and ·H a molecule or ligand that has taken up a hydrogen.", "rates": {"about": "Rates are by transition-state theory, from each named method's energies on r²SCAN+rVV10's structures, with a value for each temperature. The spread is the range of the methods' logarithms. rev-vdW-DF2 and optB88-vdW are close kin, so their agreement shows little. Gases are ideal, with their translation, rigid rotation, symmetry number and spin. Calculated vibrations are r²SCAN+rVV10's harmonic ones, of the whole molecule and of the surface's light atoms that it engages. A small imaginary one counts as real, and any under 50 cm⁻¹ is raised to that. Estimated vibrations come from a rule of ours, which turns a gas's rigid motions into soft vibrations and is fitted to calculated ones, so their prefactors are only typical ones. On 919 calculated states, most of them outside that fit, it misses the free energy's thermal part by 12% on average (about 13-fold in a rate at 280 °C), and by far more with bulky ligands, so it's shifted to match a like calculated state where there is one. For a bulky precursor that is bonded or reacting on an insulator's layer, that shift instead comes from fits of ours to how tightly its structure is held, made on about 4,000 calculated states. With each face left out in turn, they miss those states' thermal part by 5% on average (about threefold in a rate at 250 °C). They're less sure in the most crowded states, and at a top that is no saddle. On a conductor's layer the same fits are used, and are less sure, since they were made on insulators. They're corrected there by half of their mean miss on the clean face, for that precursor or else for others. Every site is taken to cover 0.2 nm², to match the calculated one, to ignore its neighbours and to trap each molecule that strikes it while it's empty. Desorption follows from that by detailed balance. “At once” marks a constant over kT/h, about 10¹³ s⁻¹, where this theory fails and no spread is given. A reaction's rate is how fast an unreacted site is converted for good, if that were its only reaction. A product can fall back until its by-product leaves, or until a further step uses it up, which is assumed to take a second. Only the time that a site spends unreacted is counted, so a rate can exceed that step's. A reaction with no barrier, whose product lies below the bound molecule, is taken straight from the gas, with no wait as that molecule, so its rate is an upper limit. A layer's group that leaves as a molecule counts as lost only once it's in the gas. An H atom that splits off an arriving molecule on a metal is assumed not to return. The rate includes the wait for a molecule, so it can't exceed the collisions, and methods that all reach that limit may still differ on the barrier. Tunnelling, other conformers and a weakly bound molecule's free gliding are left out, so the spread isn't the whole error. These are single steps on an ideal face, and not rates of growth.", "celsius": [150, 250, 350], "pressures_Pa": {"precursor": 10, "inhibitor": 100, "co-reactant": 100}}, "surfaces": {"Cu(111)": {"is": "bare Cu(111)", "work_function_eV": {"r²SCAN+rVV10": 4.93}}, "HfO₂": {"is": "amorphous HfO₂ with 6.7 OH per nm²", "note": "This is one patch of 1.2 nm² of one glass, whose sites differ from each other and from other patches'.", "slab's_band_edges_from_the_vacuum_eV": {"r²SCAN+rVV10": {"highest_filled": -5.69, "lowest_empty": -1.4}, "HSE06-D3(BJ)": {"highest_filled": -6.39, "lowest_empty": -1.07}}}}, "precursor_on_the_clean_surfaces": {"Cu(111)": {"cell": "0.88 nm², 64 atoms before the gas, 4×4 k-points and 510 eV", "doubts": ["Some of these results are doubtful; see the notes after them."], "whole_molecule": {"held_by": "3 bonds between its N and the face's Cu and 3 bonds between its Hf and the face's Cu", "shortest_distances_Å": {"its N to the face's Cu": 2.24, "its Hf to the face's Cu": 3.09}, "its_most_stretched_bond": "Hf–N, by 4%", "bader_charge_of_the_bound_molecule_e": 0.0, "binding_energy_eV": {"r²SCAN+rVV10": -1.37, "rev-vdW-DF2": -0.8, "optB88-vdW": -1.01, "spread": "0.57 eV (42%)"}, "vibrations": "calculated", "desorption": {"log10_prefactor_per_second_at_250_C": 21.4, "log10_rate_constant_per_second": {"r²SCAN+rVV10": [5.9, 8.9, 10.8], "rev-vdW-DF2": [12.6, "at once", "at once"], "optB88-vdW": [10.1, 12.3, "at once"], "spread": [6.7, null, null]}}}, "fastest_reaction_by_r²SCAN+rVV10_at_250_C": {"equation": "HfCp(NMe₂)₃ → C₁₁H₂₂HfN₃* + H*, by C–H scission", "doubts": ["Some of these results are doubtful; see the notes after them."], "sort": "scission of one of its C–H bonds", "lengths_at_its_top_Å": {"C–H, parting": 1.83}, "bader_charge_of_the_gas's_atoms_at_its_end_e": 0.03, "reaction_energy_eV": {"r²SCAN+rVV10": -0.87, "rev-vdW-DF2": -0.5, "optB88-vdW": -0.7, "spread": "0.37 eV (43%)"}, "vibrations": "calculated", "log10_prefactor_per_second_at_250_C": 15.0, "notes_on_the_results": {"doubts": ["By r²SCAN+rVV10 at 250 °C its H could return within a second, so its rate holds only if that H is carried off."]}}, "other_reactions": [{"equation": "HfCp(NMe₂)₃ → Hf(C₅H₅)(NMe₂)₂* + NMe₂*", "doubts": ["Some of these results are doubtful; see the notes after them."], "r²SCAN+rVV10": {"reaction_energy_eV": -1.3}, "notes_on_the_results": {"doubts": ["At 250 °C its product mostly falls back.", "On its path the molecule comes near its periodic image, so the values include that contact."]}}, {"equation": "HfCp(NMe₂)₃ → Hf(NMe₂)₃* + C₅H₅*", "doubts": ["Some of these results are doubtful; see the notes after them."], "r²SCAN+rVV10": {"reaction_energy_eV": -1.75}, "notes_on_the_results": {"doubts": ["Another proposed path, which might be lower, came to nothing in DFT.", "On its path the molecule comes near its periodic image, so the values include that contact.", "Its reaction energy is that of a lower form of the product, to which no way was calculated."]}}], "notes_on_the_results": {"doubts": ["The bound molecule comes within 2.3 Å of its periodic image, so its energy includes that contact."]}}, "HfO₂": {"cell": "1.19 nm², 105 atoms before the gas, 1×1 k-points and 540 eV", "doubts": ["Some of these results are doubtful; see the notes after them."], "whole_molecule": {"held_by": "1 bond between its Hf and the face's O, 1 bond between its N and the face's Hf and 1 hydrogen bond between its N and the face's H", "shortest_distances_Å": {"its Hf to the face's O": 2.12, "its N to the face's Hf": 2.43}, "its_most_stretched_bond": "Hf–N, by 14%", "bader_charge_of_the_bound_molecule_e": 0.07, "binding_energy_eV": {"r²SCAN+rVV10": -1.75, "rev-vdW-DF2": -1.42, "optB88-vdW": -1.76, "HSE06-D3(BJ)": -1.78, "ωB97M-V": -1.88, "spread": "0.46 eV (26%)"}, "vibrations": "calculated"}, "fastest_reaction_by_r²SCAN+rVV10_at_250_C": {"equation": "O–H* + HfCp(NMe₂)₃ → O–Hf(C₅H₅)(NMe₂)₂* + HNMe₂", "doubts": ["Some of these results are doubtful; see the notes after them."], "sort": "exchange of its NMe₂ with the face's O–H", "lengths_at_its_top_Å": {"O–H, parting": 1.12, "H–N, forming": 1.45, "Hf–O, forming": 2.11}, "reaction_energy_with_the_by_product_in_the_gas_eV": {"r²SCAN+rVV10": -1.68, "rev-vdW-DF2": -1.4, "optB88-vdW": -1.63, "HSE06-D3(BJ)": -1.87, "ωB97M-V": -1.83, "spread": "0.47 eV (28%)"}, "the_same_with_the_product_settled_to_a_lower_form_which_the_rates_do_not_use_eV": {"r²SCAN+rVV10": -1.89, "rev-vdW-DF2": -1.62, "optB88-vdW": -1.85, "HSE06-D3(BJ)": -2.09, "ωB97M-V": -2.02, "spread": "0.47 eV (25%)"}, "desorption_barrier_of_the_by_product_eV": {"r²SCAN+rVV10": 0.79, "rev-vdW-DF2": 0.63, "optB88-vdW": 0.79, "HSE06-D3(BJ)": 0.6, "ωB97M-V": 0.87, "spread": "0.27 eV (34%)"}, "vibrations": "calculated", "log10_prefactor_per_second_at_250_C": 12.5, "notes_on_the_results": {"doubts": ["Another proposed path, which might be lower, came to nothing in DFT."]}}, "other_reactions": [{"equation": "HfCp(NMe₂)₃ → Hf(C₅H₅)(NMe₂)₂* + NMe₂*", "doubts": ["Some of these results are doubtful; see the notes after them."], "r²SCAN+rVV10": {"reaction_energy_eV": -1.46}, "notes_on_the_results": {"doubts": ["No barrier was found.", "At 250 °C its product mostly falls back.", "On its path the molecule comes near its periodic image, so the values include that contact.", "Its reaction energy is that of a lower form of the product, to which no way was calculated."]}}, {"equation": "O–H* + HfCp(NMe₂)₃ → O–Hf(NMe₂)₃* + CpH", "doubts": ["Some of these results are doubtful; see the notes after them."], "r²SCAN+rVV10": {"reaction_energy_with_the_by_product_in_the_gas_eV": -0.36, "the_same_with_the_product_settled_to_a_lower_form_which_the_rates_do_not_use_eV": -1.19}, "notes_on_the_results": {"doubts": ["On its path the molecule comes near its periodic image, so the values include that contact."]}}], "notes_on_the_results": {"doubts": ["The face has rearranged under the bound molecule, in that 1 of its Hf–O bonds parted. The binding includes that, and no barrier to it was searched for."]}}}, "inhibitor_on_the_clean_surfaces": {"Cu(111)": {"cell": "1.48 nm², 108 atoms before the gas, 3×3 k-points and 540 eV", "whole_molecule": {"held_by": "1 bond between its O and the face's Cu", "shortest_distances_Å": {"its O to the face's Cu": 2.03}, "bader_charge_of_the_bound_molecule_e": -0.06, "binding_energy_eV": {"r²SCAN+rVV10": -1.35, "rev-vdW-DF2": -1.03, "optB88-vdW": -1.18, "spread": "0.32 eV (24%)"}, "vibrations": "calculated", "desorption": {"log10_rate_constant_per_second": {"r²SCAN+rVV10": [3.2, 6.1, 8.1], "rev-vdW-DF2": [7.0, 9.2, 10.7], "optB88-vdW": [5.2, 7.8, 9.5], "spread": [3.8, 3.1, 2.6]}}}, "fastest_reaction_by_r²SCAN+rVV10_at_250_C": {"equation": "BuPO₃H₂ → O₂P(OH)Bu* + H*, by O–H scission", "doubts": ["Some of these results are doubtful; see the notes after them."], "sort": "scission of its O–H bond", "lengths_at_its_top_Å": {"O–H, parting": 1.41}, "bader_charge_of_the_gas's_atoms_at_its_end_e": -0.98, "vibrations": "calculated", "log10_prefactor_per_second_at_250_C": 13.1, "notes_on_the_results": {"doubts": ["By r²SCAN+rVV10 at 250 °C its H could return within a second, so its rate holds only if that H is carried off.", "Its reaction energy is that of a lower form of the product, to which no way was calculated."]}}, "other_reactions": [{"equation": "BuPO₃H₂ → C₄H₁₀O₃P* + H*, by C–H scission", "doubts": ["Some of these results are doubtful; see the notes after them."], "notes_on_the_results": {"doubts": ["Its reaction energy is that of a lower form of the product, to which no way was calculated."]}}]}, "HfO₂": {"cell": "1.19 nm², 105 atoms before the gas, 1×1 k-points and 540 eV", "whole_molecule": {"held_by": "1 bond between its O and the face's Hf and 2 hydrogen bonds between its H and the face's O", "shortest_distances_Å": {"its O to the face's Hf": 2.17, "its H to the face's O": 1.44}, "its_most_stretched_bond": "O–H, by 10%", "bader_charge_of_the_bound_molecule_e": -0.06, "binding_energy_eV": {"r²SCAN+rVV10": -2.2, "rev-vdW-DF2": -1.91, "optB88-vdW": -2.15, "HSE06-D3(BJ)": -2.32, "ωB97M-V": -2.15, "spread": "0.41 eV (19%)"}, "vibrations": "calculated", "desorption": {"log10_prefactor_per_second_at_250_C": 20.8, "log10_rate_constant_per_second": {"r²SCAN+rVV10": [-5.4, -0.3, 3.0], "rev-vdW-DF2": [-1.9, 2.5, 5.4], "optB88-vdW": [-4.8, 0.1, 3.4], "HSE06-D3(BJ)": [-6.8, -1.5, 2.1], "ωB97M-V": [-4.7, 0.2, 3.5], "spread": [4.9, 4.0, 3.3]}}}, "fastest_reaction_by_r²SCAN+rVV10_at_250_C": {"equation": "OH* + BuPO₃H₂ → O₂P(OH)Bu* + H₂O", "doubts": ["Some of these results are doubtful; see the notes after them."], "sort": "condensation of its O–H with the face's O–H group", "lengths_at_its_top_Å": {"O–H, parting": 1.61, "H–O, forming": 0.99, "Hf–O, forming": 2.83}, "vibrations": "calculated and estimated", "log10_prefactor_per_second_at_250_C": 12.7, "notes_on_the_results": {"doubts": ["Another proposed path, which might be lower, came to nothing in DFT.", "One of its bonds parts where no saddle was located, so its saddle is that of another stage."]}}, "other_reactions": [{"equation": "BuPO₃H₂ → PC₄H₁₀O₃* + H*", "notes_on_the_results": {"doubts": ["No barrier was found."]}}, {"equation": "BuPO₃H₂ → O₂P(OH)Bu* + H*, by O–H scission", "doubts": ["Some of these results are doubtful; see the notes after them."], "notes_on_the_results": {"doubts": ["At 250 °C its product mostly falls back.", "Another proposed path, which might be lower, came to nothing in DFT."]}}]}}, "inhibitor_layers": {"Cu(111)": {"form": "a layer of PC₄H₁₀O₃ from BuPO₃H₂, held by O–Cu bonds (BuPO₃H₂ → PC₄H₁₀O₃* + ½ H₂)", "molecules_in_the_cell": 8, "molecules_per_nm2": 5.4, "height_Å": 8.6, "bonds_to_the_face": {"O–Cu": {"for_each_molecule": 2.2, "mean_Å": 2.08}}, "share_of_the_face_hidden_from_above": 1.0, "widest_opening_from_above_Å": 0.0, "widest_opening_with_one_missing_Å": 1.6, "energy_of_adding_the_first_eV": {"r²SCAN+rVV10": -1.5, "rev-vdW-DF2": -1.01, "optB88-vdW": -1.19, "spread": "0.49 eV (33%)"}, "loss_by_heat": {"equation": "C₄H₁₀O₃P* → C₄H₁₀O₂P* + O*", "doubts": ["An acid's layer on a metal may also decompose by C–H scission, which wasn't searched, and so may go far sooner than this.", "Some of these results are doubtful; see the notes after them."], "reaction_energy_eV": {"r²SCAN+rVV10": 2.04, "rev-vdW-DF2": 2.04, "optB88-vdW": 2.11, "spread": "0.07 eV (3%)"}, "vibrations": "calculated and estimated", "notes_on_the_results": {"doubts": ["By r²SCAN+rVV10 at 250 °C its product mostly falls back, so its rate of crossing is an upper limit on its decomposing by this path.", "In C₄H₁₀O₃P* → C₄H₁₀O₂P* + O* nothing was followed to the gas. Its products lie where the path ended, which may be far above their lowest places. So the molecule may decompose nearly as fast as it crosses that top.", "At the top of C₄H₁₀O₃P* → C₄H₉* + HO₃P* one of the face's Cu atoms is pulled 2.8 Å out of it. The top's energy includes that, so it isn't the reaction's on a flat face."]}}, "loss_by_H₂O": {"equation": "C₄H₁₀O₃P* + H₂O → BuPO₃H₂ + OH*", "doubts": ["Some of these results are doubtful; see the notes after them."], "note": "In r²SCAN+rVV10 its top is crossed far faster than this, and the rate is set by the escape of what leaves.", "reaction_energy_with_the_by_product_adsorbed_eV": {"r²SCAN+rVV10": 0.1, "rev-vdW-DF2": 0.28, "optB88-vdW": 0.27, "spread": "0.18 eV (180%)"}, "reaction_energy_with_the_by_product_in_the_gas_eV": {"r²SCAN+rVV10": 1.71, "rev-vdW-DF2": 1.5, "optB88-vdW": 1.9, "spread": "0.40 eV (23%)"}, "vibrations": "calculated", "notes_on_the_results": {"doubts": ["This is of H₂O's binding. The face has rearranged under the bound molecule, in that 2 of its Cu–O bonds parted. The binding includes that, and no barrier to it was searched for.", "The layer is crowded, in that its weakest molecule gains 0.6 eV less than a lone one in r²SCAN+rVV10. Any one molecule's loss can relieve that, so a fast loss may only thin the layer."]}}}, "HfO₂": {"form": "a layer of PC₄H₁₀O₃ from BuPO₃H₂, held by O–Hf bonds, in place of some of the face's OH (BuPO₃H₂ + OH* → PC₄H₁₀O₃* + H₂O)", "doubts": ["Some of these results are doubtful; see the notes after them."], "molecules_in_the_cell": 4, "molecules_per_nm2": 3.3, "height_Å": 5.4, "bonds_to_the_face": {"O–Hf": {"for_each_molecule": 2.0, "mean_Å": 2.19}}, "hydrogen_bonds": {"the face's O–H to its O": {"for_each_molecule": 0.5, "mean_Å": 2.08}, "its O–H to the face's O": {"for_each_molecule": 0.5, "mean_Å": 1.73}}, "share_of_the_face_hidden_from_above": 0.93, "widest_opening_from_above_Å": 1.6, "widest_opening_with_one_missing_Å": 3.3, "face's_protons_left_in_the_cell": {"O–H": 4}, "energy_of_adding_the_first_eV": {"r²SCAN+rVV10": -2.15, "rev-vdW-DF2": -1.81, "optB88-vdW": -2.03, "HSE06-D3(BJ)": -2.25, "ωB97M-V": -2.28, "spread": "0.47 eV (22%)"}, "loss_by_heat": {"equation": "C₄H₁₀O₃P* + H* → BuPO₃H₂", "doubts": ["Some of these results are doubtful; see the notes after them."], "note": "In r²SCAN+rVV10 its top is crossed far faster than this, and the rate is set by the escape of what leaves.", "reaction_energy_with_the_by_product_in_the_gas_eV": {"r²SCAN+rVV10": 4.0, "rev-vdW-DF2": 3.52, "optB88-vdW": 3.91, "HSE06-D3(BJ)": 4.0, "ωB97M-V": 4.18, "spread": "0.66 eV (16%)"}, "vibrations": "calculated and estimated", "notes_on_the_results": {"doubts": ["Its top has no imaginary vibration among the atoms that were moved, so it's very flat, or needs more of the face to move.", "The layer is crowded, in that its weakest molecule gains up to 0.8 eV less than a lone one in r²SCAN+rVV10. Any one molecule's loss can relieve that, so a fast loss may only thin the layer."]}}, "loss_by_H₂O": {"equation": "C₄H₁₀O₃P* + H₂O → BuPO₃H₂ + OH*", "doubts": ["Some of these results are doubtful; see the notes after them."], "note": "In r²SCAN+rVV10 its top is crossed far faster than this, and the rate is set by the escape of what leaves.", "reaction_energy_with_the_by_product_adsorbed_eV": {"rev-vdW-DF2": 0.0, "optB88-vdW": -0.08, "HSE06-D3(BJ)": 0.04, "ωB97M-V": -0.06}, "reaction_energy_with_the_by_product_in_the_gas_eV": {"r²SCAN+rVV10": 2.16, "rev-vdW-DF2": 1.96, "optB88-vdW": 2.25, "HSE06-D3(BJ)": 2.34, "ωB97M-V": 2.32, "spread": "0.38 eV (18%)"}, "vibrations": "calculated", "notes_on_the_results": {"doubts": ["Its saddle is very loose, or another motion's.", "This is of H₂O's binding. The face has rearranged under the bound molecule, in that 1 of its Hf–O bonds parted. The binding includes that, and no barrier to it was searched for.", "The layer is crowded, in that its weakest molecule gains up to 0.8 eV less than a lone one in r²SCAN+rVV10. Any one molecule's loss can relieve that, so a fast loss may only thin the layer."]}}, "notes_on_the_results": {"doubts": ["A proton moved as the first molecule relaxed, so that its energy is that of PC₄H₉O₃, and not quite its equation's."]}}}, "precursor_on_a_full_layer": {"Cu(111)": {"cell": "1.48 nm², with 252 atoms in the slab and its layer, 2×2 k-points and a cutoff of 540 eV", "not_searched": ["The clean face's reaction HfCp(NMe₂)₃ → Hf(NMe₂)₃* + C₅H₅* wasn't searched here."], "whole_molecule": {"held_by": "no bond or hydrogen bond, going by distances", "shortest_distances_Å": {"its Hf to an inhibitor's H": 3.52}, "height_of_its_Hf_above_the_undisturbed_layer's_highest_heavy_atom_Å": 3.9, "bader_charge_of_the_bound_molecule_e": 0.01, "binding_energy_eV": {"r²SCAN+rVV10": -0.58, "rev-vdW-DF2": -0.49, "optB88-vdW": -0.77, "spread": "0.28 eV (48%)"}, "vibrations": "estimated", "desorption": {"log10_rate_constant_per_second": {"r²SCAN+rVV10": ["at once", "at once", "at once"], "rev-vdW-DF2": ["at once", "at once", "at once"], "optB88-vdW": [11.2, 12.7, "at once"]}}}}, "HfO₂": {"cell": "1.19 nm², with 169 atoms in the slab and its layer, 1×1 k-points and a cutoff of 540 eV", "not_searched": ["The clean face's reaction O–H* + HfCp(NMe₂)₃ → O–Hf(NMe₂)₃* + CpH wasn't searched here.", "The clean face's reaction HfCp(NMe₂)₃ → Hf(C₅H₅)(NMe₂)₂* + NMe₂* wasn't searched here."], "whole_molecule": {"held_by": "no bond or hydrogen bond, going by distances", "shortest_distances_Å": {"its H to an inhibitor's O": 2.31}, "height_of_its_Hf_above_the_undisturbed_layer's_highest_heavy_atom_Å": 2.3, "bader_charge_of_the_bound_molecule_e": 0.02, "binding_energy_eV": {"r²SCAN+rVV10": -0.85, "rev-vdW-DF2": -0.78, "optB88-vdW": -1.14, "HSE06-D3(BJ)": -0.9, "ωB97M-V": -0.98, "spread": "0.36 eV (42%)"}, "vibrations": "estimated", "desorption": {"log10_prefactor_per_second_at_250_C": 19.1, "log10_rate_constant_per_second": {"r²SCAN+rVV10": [10.3, 12.0, "at once"], "rev-vdW-DF2": [11.1, 12.6, "at once"], "optB88-vdW": [6.9, 9.2, 10.8], "HSE06-D3(BJ)": [9.8, 11.6, 12.8], "ωB97M-V": [8.8, 10.8, 12.1], "spread": [4.2, 3.4, null]}}}}}, "precursor_on_a_layer_with_one_molecule_missing": {"Cu(111)": {"cell": "1.48 nm², with 234 atoms in the slab and its layer, 2×2 k-points and a cutoff of 540 eV", "not_searched": ["The clean face's reaction HfCp(NMe₂)₃ → Hf(NMe₂)₃* + C₅H₅* wasn't searched here.", "The products of scission of its Hf–NMe₂ bond didn't keep their bonds as DFT relaxed them."], "whole_molecule": {"held_by": "no bond or hydrogen bond, going by distances", "shortest_distances_Å": {"its Hf to an inhibitor's H": 3.27}, "height_of_its_Hf_above_the_undisturbed_layer's_highest_heavy_atom_Å": 3.5, "bader_charge_of_the_bound_molecule_e": 0.01, "binding_energy_eV": {"r²SCAN+rVV10": -0.59, "rev-vdW-DF2": -0.49, "optB88-vdW": -0.75, "spread": "0.26 eV (44%)"}, "vibrations": "estimated", "desorption": {"log10_rate_constant_per_second": {"r²SCAN+rVV10": ["at once", "at once", "at once"], "rev-vdW-DF2": ["at once", "at once", "at once"], "optB88-vdW": [11.5, 12.9, "at once"]}}}, "notes_on_the_results": {"doubts": ["The search met a form of the layer that lies 0.76 eV below the one that it was given, and its energies count from that."]}}, "HfO₂": {"cell": "1.19 nm², with 153 atoms in the slab and its layer, 1×1 k-points and a cutoff of 540 eV", "not_searched": ["The clean face's reaction O–H* + HfCp(NMe₂)₃ → O–Hf(NMe₂)₃* + CpH wasn't searched here.", "The clean face's reaction HfCp(NMe₂)₃ → Hf(C₅H₅)(NMe₂)₂* + NMe₂* wasn't searched here."], "whole_molecule": {"held_by": "hydrogen bonding of its N to an inhibitor's H", "shortest_distances_Å": {"its N to an inhibitor's H": 1.71}, "height_of_its_Hf_above_the_undisturbed_layer's_highest_heavy_atom_Å": -0.9, "bader_charge_of_the_bound_molecule_e": 0.1, "binding_energy_eV": {"r²SCAN+rVV10": -1.22, "rev-vdW-DF2": -1.06, "optB88-vdW": -1.5, "HSE06-D3(BJ)": -1.31, "ωB97M-V": -1.33, "spread": "0.44 eV (36%)"}, "vibrations": "estimated", "desorption": {"log10_prefactor_per_second_at_250_C": 19.1, "log10_rate_constant_per_second": {"r²SCAN+rVV10": [6.0, 8.5, 10.2], "rev-vdW-DF2": [7.9, 10.0, 11.5], "optB88-vdW": [2.6, 5.8, 7.9], "HSE06-D3(BJ)": [4.8, 7.6, 9.4], "ωB97M-V": [4.6, 7.4, 9.3], "spread": [5.3, 4.2, 3.6]}}}}}, "comparison": {"about": "These are calculated steps on ideal slabs, and no forecast of whether or where a film grows, even where the methods agree. A rule that we built on such steps called 22 of 50 published cases of selective deposition rightly (44%), where always saying “no selectivity” gets 25. What follows comes from the same states as the rates above. The precursor's uptake is how often an empty site gains it for at least a second. Where the bound molecule stays that long, every collision is assumed to count, less any that a calculated saddle before that state turns back. Otherwise it's the collisions times the chance of its likeliest reaction that leaves its central atom there. It has a range where a product can fall back or carry that atom off, or where the whole molecule, if it ignored its neighbours, would fill most sites but leaves within a second, as the further step that uses that state up takes a second or no time. Where r²SCAN+rVV10 has a by-product leave within that second, its calculated exit is the further step, and gives no range. By our own criterion the inhibitor stays where a lone molecule takes the layer's form within 100 s at 100 Pa, and then can't return to the gas within a second. A form that loses an H to a metal, or an acidic one to a bare metallic nitride's N or a metal's adsorbed O (whose hop to the metal is assumed), stays instead unless it's over 0.2 eV uphill in free energy, with that H adsorbed or gone as H₂ at 0.1 Pa, and always where we lack the H's energy. The layer is then taken to be complete, unless heat removes one of its molecules, or takes one over the top of a scission on a metal (other than a β hydrogen's), within a second, which may only thin it, and the precursor then has no rate. Nor has it where a form that wouldn't last crosses such a top, or loses one of two fragments other than H, sooner than it returns to the gas. Otherwise, where no form stays the surface is taken to be clean, though a few molecules may still break there, and where only another form does, whose layer wasn't calculated, the precursor has no rate. A layer is full by our own cut-off on what a further molecule gains, and a missing molecule's site is as it was before the inhibitor came. Further bonds, cross-links and reactions of a molecule's leftover ligands are left out, and only a few sorts of loss were searched. A form that has given off a by-product is assumed not to return, though on a hydroxylated oxide it might, by taking a neighbouring OH's proton.", "the_inhibitor's_fate": {"Cu(111)": {"note": "These leave out a possible way of decomposing, which wasn't searched.", "r²SCAN+rVV10": ["stays", "stays", "stays"], "rev-vdW-DF2": ["stays but may not fill its layer", "stays but may not fill its layer", "stays but may not fill its layer"], "optB88-vdW": ["stays", "stays", "stays but may not fill its layer"]}, "HfO₂": {"r²SCAN+rVV10": ["stays", "stays", "stays"], "rev-vdW-DF2": ["stays", "stays", "stays"], "optB88-vdW": ["stays", "stays", "stays"], "HSE06-D3(BJ)": ["stays", "stays", "stays"], "ωB97M-V": ["stays", "stays", "stays"]}}, "log10_of_the_precursor's_uptake_on_Cu(111)_over_that_on_HfO₂": {"without the inhibitor": {"r²SCAN+rVV10": [0.0, -0.1, -0.8], "rev-vdW-DF2": [-1.6, -2.5, -2.8], "optB88-vdW": [-0.1, -0.8, -1.6], "spread": [1.6, 2.4, 2.0]}}, "at_250_C": {"the inhibitor": "By r²SCAN+rVV10, on Cu(111) the inhibitor stays, and on HfO₂ it stays. On Cu(111) the layer's form lasts only if the H that it loses is carried off. On Cu(111) the layer may decompose far sooner than calculated, by a scission that wasn't searched. On HfO₂ one more molecule would still lower the free energy, by up to 0.8 eV, so a real layer may be denser, and may block better. The film's own surface is like HfO₂, so in this model further doses of the inhibitor would fare on the film as they do there.", "without the inhibitor": "By r²SCAN+rVV10, on Cu(111) the precursor is taken up by reacting (HfCp(NMe₂)₃ → C₁₁H₂₂HfN₃* + H*, by C–H scission), at about 10^4 s⁻¹. On Cu(111) that holds only if the H that it loses doesn't return, which is unlikely unless it reacts further, as the step is uphill in free energy even with that H gone as H₂. On HfO₂ the precursor is taken up by reacting (O–H* + HfCp(NMe₂)₃ → O–Hf(C₅H₅)(NMe₂)₂* + HNMe₂), at about 10^4 s⁻¹. Its calculated uptake is within tenfold on the two by r²SCAN+rVV10 and optB88-vdW, but at least tenfold faster on HfO₂ by rev-vdW-DF2. It's over 1 s⁻¹ on both by all 3 methods."}}, "run_times": {"about": "Measured hours of all the calculations that this pair draws on, most of which other records share. A card is a GPU.", "programs": ["dft", "dft", "PET-MAD-S 1.6.0", "dft-python", "simple-dftd3 1.7"], "r²SCAN+rVV10": {"core_hours": 3049.62, "card_hours": 0.13}, "rev-vdW-DF2": {"core_hours": 376.94}, "optB88-vdW": {"core_hours": 445.64}, "HSE06-D3(BJ)": {"core_hours": 3.02, "card_hours": 0.38}, "ωB97M-V": {"core_hours": 103.82, "card_hours": 0.79}, "searches, and other runs": {"core_hours": 1663.13, "card_hours": 0.39}}}